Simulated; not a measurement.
{"formula": "RbBa2(N3)5", "space_group": "P2/c", "property": "relaxed structure and formation energy", "method": {"name": "r²SCAN", "program": "dft", "known_error": "On compounds other than oxides and halides in our tests, it missed measured formation enthalpies by 0.06 eV per atom and volumes by 1.6% on average. Its competing phases and elements may have used any of our builds. Put on one zero, their energies agreed within 0.13 meV per atom in nine of ten, but about one magnetic run in fifty ended in another state."}, "notes": ["A learned potential took the relaxation's first steps, and DFT finished it. No distortion of lower symmetry was looked for, except any that an order of spins or orbitals brings, so the crystal may be unstable against one.", "The hull is built from a list of measured and predicted phases of these elements, in the same method. Most of those were relaxed by a learned potential and then loosely by DFT, which in a few left the potential's cell as it was.", "A label such as N1 counts that element's sites, in the structure's order.", "The formation energy is relative to bcc Rb, bcc Ba and N₂ molecules.", "Our list of phases has no other structure of this formula, so none was compared.", "r²SCAN makes azides too stable beside N₂. In our tests without dispersion, 11 metal azides all came out below their measured formation enthalpies (Gray and Waddington, 1956, Proc. R. Soc. Lond. A 235, 106), by 0.5 to 1.1 eV for each N₃ group. So an azide can seem stable though the real one would release energy by giving off N₂.", "The gap in r²SCAN is typically 20 to 30% too narrow, by our tests."], "structure": {"cell": {"a": 8.705, "b": 5.642, "c": 14.606, "beta": 126.47}, "sites": [["Rb", "2e", 0, 0.0785, 0.25], ["Ba", "4g", 0.3126, 0.4974, 0.0502], ["N", "2a", 0, 0, 0], ["N", "2d", 0.5, 0, 0], ["N", "2f", 0.5, 0.0046, 0.25], ["N", "2f", 0.5, 0.2122, 0.25], ["N", "2f", 0.5, 0.7968, 0.25], ["N", "4g", 0.0889, 0.4937, 0.1365], ["N", "4g", 0.1336, 0.0037, 0.9985], ["N", "4g", 0.1626, 0.4398, 0.7305], ["N", "4g", 0.2353, 0.3751, 0.8239], ["N", "4g", 0.4277, 0.1733, 0.4468]], "relaxed_in": "r²SCAN", "before_relaxation": {"source": "a measured one from the Crystallography Open Database", "space_group": "P2/c", "cell": {"a": 8.668, "b": 5.629, "c": 14.563, "beta": 126.33}, "sites": [["Rb", "2e", 0, 0.0732, 0.25], ["Ba", "4g", 0.3125, 0.4967, 0.051], ["N", "2a", 0, 0, 0], ["N", "2d", 0.5, 0, 0], ["N", "2f", 0.5, 0.0034, 0.25], ["N", "2f", 0.5, 0.2116, 0.25], ["N", "2f", 0.5, 0.7957, 0.25], ["N", "4g", 0.0877, 0.4959, 0.1347], ["N", "4g", 0.1349, 0.003, 0.9991], ["N", "4g", 0.1627, 0.4413, 0.7303], ["N", "4g", 0.2378, 0.3801, 0.8249], ["N", "4g", 0.4289, 0.1764, 0.4489]]}}, "values": {"formation_energy_eV_per_atom": -0.226, "energy_above_hull_meV_per_atom": 49, "cohesive_energy_eV_per_atom": 4.48, "band_gap_eV": 4.27, "gap_is_direct": false, "least_direct_gap_eV": 4.35, "density_g_per_cm3": 3.28, "volume_Å3_per_atom": 16.02, "magnetic_order": "none", "dimensions_of_bonding": 3, "is_polar": false, "nearest_neighbours_Å": {"N–N": 1.17, "Ba–N": 2.85, "Rb–N": 3.05}, "neighbours": {"Rb": "12 N at 3.05 to 3.33 Å [2 more N at 3.50 Å]", "Ba": "10 N at 2.85 to 3.28 Å [4 more N at 3.54 to 3.64 Å]", "N1, N2 and N3": "2 N at 1.17 to 1.18 Å (180° apart)", "N4 and N5": "1 N at 1.17 Å and 2 Ba at 2.85 to 2.89 Å", "N6, N7 and N10": "1 N at 1.17 to 1.18 Å, 2 Ba at 2.88 to 3.12 Å and 1 Rb at 3.11 to 3.22 Å", "N8": "2 N at 1.17 and 1.18 Å (180° apart) and 2 Rb at 3.15 and 3.33 Å", "N9": "1 N at 1.17 Å, 2 Ba at 3.04 and 3.28 Å and 1 Rb at 3.05 Å"}, "lowest_mixture_of_other_formulas": [{"formula": "N2", "space_group": "Pa-3", "share_of_atoms": 0.444, "formation_energy_eV_per_atom": -0.016, "structure_is_from": "the Materials Project"}, {"formula": "BaN2", "space_group": "C2/c", "share_of_atoms": 0.333, "formation_energy_eV_per_atom": -0.68, "structure_is_from": "the Materials Project"}, {"formula": "RbN3", "space_group": "I4/mcm", "share_of_atoms": 0.222, "formation_energy_eV_per_atom": -0.183, "structure_is_from": "the Materials Project"}], "energy_above_that_mixture_meV_per_atom": 49}, "measured": ["Measured at an unlisted temperature: a = 8.668 Å, b = 5.629 Å, c = 14.563 Å and β = 126.33° (Vajenine, Acta Crystallographica C, 2006; COD 2015590). The relaxed volume is 0.8% larger. In the measured cell, the relaxed fractional coordinates put every atom within 0.04 Å of its measured place."], "notes_on_the_results": {"notes": ["Through its 10 N, Ba shares a face with 1 Ba, edges with 2 Ba, and corners with 2 Ba. That count leaves out Rb.", "The relaxed crystal is itself among the listed phases, one from the Materials Project, and the Materials Project or the COD lists a sample in its space group.", "No moments survive from a start with parallel spins.", "The band gap is indirect, from Γ to the zone-boundary point k = (0, 0.5, 0). The least direct gap lies at the zone-boundary point k = (0, 0.5, 0). Here k is in the reciprocal axes of the conventional cell."]}, "run_times": {"relaxation_and_ground_state": ["The learned potential PET-MAD, first guess at the structure, which DFT may not use (36 atoms): 11 s on 4 vCPUs (AMD EPYC).", "r²SCAN single point, 2 runs (36 atoms): 12 s (18 k-points, spin-polarised) and 17 s (80 k-points) on 16 vCPUs (AMD EPYC).", "r²SCAN relaxation (36 atoms, 18 k-points, 5 steps): 12 s on 16 vCPUs (AMD EPYC).", "r²SCAN single point with band energies, 2 runs (36 atoms, 18 k-points): 9 s (bands at 10 k-points) and 20 s (bands at 55 k-points) on 16 vCPUs (AMD EPYC).", "Together these used 19 vCPU-minutes."]}}